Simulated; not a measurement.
{"formula": "Ba3Ag2S4", "space_group": "C2/m", "property": "large polarons", "method": {"name": "r²SCAN+rVV10, by Fröhlich's model and Feynman's solution of it, from the band masses, the Born charges and the vibrations at Γ, with the response to a field in r²SCAN", "program": "dft", "known_error": "In our tests on six simple semiconductors and halides, the electrons' coupling lay within 20% of the value that follows from measurements in five (listed by Devreese, arXiv:cond-mat/0004497) and was half of it in CuCl (whose measured phonon we took from memory), and holes, edges of d or f bands and compounds of Pb, Bi or Po weren't tested."}, "notes": ["Masses are in electron masses, at the polar phonons' energy from each band edge, and α is the Fröhlich coupling. The model leaves out short-range forces, which can trap a carrier whatever its α.", "Here k is in the reciprocal vectors of the cell that is given.", "The remaining notes are on the crystal's structure and ground state.", "r²SCAN+rVV10 puts Cu's and Ag's filled d levels too high, so such a compound's gap is typically 0.6 to 1.1 eV too narrow, and can close."], "values": {"electron_frohlich_coupling": 1.4, "electron_polaron_binding_meV": 42, "electron_polaron_mass_m_e": 0.47, "hole_frohlich_coupling": 2.73, "hole_polaron_binding_meV": 83, "hole_polaron_mass_m_e": 2.5, "mean_longitudinal_polar_phonon_meV": 29}, "structure": {"cell": {"a": 14.461, "b": 4.246, "c": 9.272, "beta": 124.04}, "sites": [["Ag", "4i", 0.3161, 0, 0.625], ["Ba", "2a", 0, 0, 0], ["Ba", "4i", 0.3662, 0, 0.278], ["S", "4i", 0.0833, 0, 0.4015], ["S", "4i", 0.32, 0, 0.9065]], "relaxed_in": "r²SCAN+rVV10", "starting_structure": "a calculated one from the Alexandria database"}, "ground_state": {"method": "r²SCAN+rVV10", "program": "dft", "energy_above_hull_meV_per_atom": 10, "magnetic_order": "none"}, "notes_on_the_results": {"notes": ["ε∞ is 5.68 and ε₀ is 15.0, and 1/ε∞ − 1/ε₀, as a mean over directions, is 0.109. The longitudinal polar modes that screen most lie between 22 and 33 meV.", "Electrons, at Γ: the conductivity mass is 0.36, and α uses ⟨√m⟩² = 0.35. Summed over the polar modes, α is 1.40, and with a mean phonon of 29 meV the length √(ħ/2mω) is 19.3 Å. The polaron is bound by 41.7 meV, and its mass is 0.47. Another valley at the zone-boundary point k = (1, 0, 0), 0.12 eV further from the gap, is left out.", "Holes, at Γ: the conductivity mass is 0.96, and α uses ⟨√m⟩² = 1.4. Summed over the polar modes, α is 2.73, and with a mean phonon of 29 meV the length √(ħ/2mω) is 9.8 Å. The polaron is bound by 82.6 meV, and its mass is 2.5. With the band's anisotropy, the coupling adds to the polaron's mass, to first order, as α = 4.25 would in a round band. By direction and band, the masses run from about 0.30 to 16 or more, so one mass stands for them only roughly. The band is no ellipsoid, and by a rough estimate its warping could change the polaron's mass by a tenth to a fifth.", "Each band within 0.12 eV of an edge is calculated out to 0.4 Å⁻¹ from it, and interpolated smoothly between the calculated directions. The conductivity mass is from the carriers' mean squared speed in those bands, by Boltzmann's weights. Their kT is set to two fifths of the phonons' energy, so that a parabolic band's current would be carried at that energy.", "For the coupling and the range of masses, a band is taken as a parabola in each direction, which understates α and the polaron's mass where it flattens further out. Where it doesn't reach the phonons' energy, the parabola is fitted where it comes nearest to that, and is rough. In the coupling, a split-off band counts by its Boltzmann factor at 300 K, or is left out if it's over 0.04 eV away and flat in some direction. A polaron's mass is the conductivity mass times the factor that Feynman's whole solution gives for the ellipsoid that best fits its band."]}, "run_times": {"this_property": ["r²SCAN+rVV10 finite-difference Γ-point phonons with their ground state (9 atoms, 81 k-points): 56 s on 16 vCPUs (Intel Xeon).", "r²SCAN DFPT permittivity and Born charges with their ground state (9 atoms, 81 k-points, further k-points of its own for the field's response): 24 s on 16 vCPUs (AMD EPYC).", "r²SCAN+rVV10 single point with band energies (9 atoms, 48 k-points, bands at 105 k-points): 7 s on 16 vCPUs (Intel Xeon).", "r²SCAN+rVV10 single point with band energies, 3 runs (9 atoms, 48 k-points): from 8 s to 12 s (both of those: bands at 5 k-points) on 4 vCPUs (Intel Xeon), summing to 30 s.", "r²SCAN+rVV10 single point with band energies (9 atoms, 48 k-points, bands at 169 k-points): 70 s on 4 vCPUs (Intel Xeon).", "Together these used 30 vCPU-minutes."]}}